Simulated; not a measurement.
{"film": "amorphous InGaZnO₄ of low density (4.75 g/cm³)", "defect": "an oxygen vacancy", "method": "Plane-wave PAW DFT in VASP 6.6.1, with the potentials In_d, Ga_d_GW, Zn, O and H, at 450 eV, in a periodic amorphous cell of about 72 metal atoms, made self-consistent at the one k-point (¼, ¼, ¼). Each run begins with a rough one in PBEsol, which in a charged cell gives a BRMIX warning, as it starts from neutral atoms. Every run is a single point at a structure that r²SCAN relaxed in our DFT code, in a cell that a learned potential had quenched. A defect's structure is a minimum from a search about one site. It needn't be the lowest there, nor its charge the stable one. The cell has one defect for about 100 O, and a uniform background cancels any charge. Its O are matched to the perfect film's by the least movement, which also names any vacant site, and a distance from the defect is from the nearest of that site and its H. The O K edge is the absorption of X-rays by one O's 1s electron, in the dipole approximation, as the mean of three polarisations. The cell is made self-consistent, without spin, with a whole 1s electron or half of one taken from that O and from the cell, in the meta-GGA r²SCAN or LAK. With that density held, the empty levels are found at four special k-points. A line's energy is its level, plus the cost in total energy of the whole hole in the same functional, plus one constant for each method, which puts crystalline ZnO's highest peak at 537.6 eV, the median of seven published spectra, which span 1.1 eV. Lines are Gaussians, 1 eV wide at half height, and there are no vibrations or excitations of a second electron. Everything is for 528 to 548 eV. The edge is where the cross-section first reaches 0.25 Mb, the mean energy is weighted by it, and a peak is a maximum that stands out by 3% of the highest. An initial-state shift is the depth of r²SCAN's 1s level with no hole, less the mean in the perfect cell. For that, the levels of the half of the atoms that lie furthest from the defect are aligned with the perfect cell's. The O is the hydroxyl's, or at a vacancy the one within 4 Å whose level the vacancy changes most, up or down. It's compared with the O at the same site of the perfect film. A film's spectrum would be the mean over all its O. In, Ga and Zn count as bonded to O within 2.65, 2.35 and 2.5 Å, and to H within 2.45, 2.2 and 2.25, and H to O within 1.3.", "film's_making": "The film is modelled by 8 cubic, periodic and stoichiometric cells of 168 atoms, with no surface and no hydrogen of their own. A learned potential cooled each from a melt, at 10 K/ps from 1,900 to 700 K, in a swollen box that it then released, which left it less dense, with wider voids. r²SCAN relaxed the cells to zero pressure, though a cube keeps a shear stress of about 1 GPa, and aged them: it put a vacancy (neutral, and +2) or a proton at each O, or a hydride beside each metal atom, relaxed, undid that and relaxed again, and kept any form that was over 0.04 eV lower with no O–O or metal–metal bond. A wider search can still find lower ones. A sputtered or ALD film isn't made so, and its structure may differ.", "known_errors": "At three sites in r²SCAN with a whole hole, a 3×3×3 mesh in place of the four k-points changed the cross-section by 1% on average, and moved the edge and peaks by at most 0.1 eV, though a faint peak can come or go. No larger cell was tried, and no second code has repeated a spectrum.", "lab_check": "Six measured peaks of crystalline β-Ga₂O₃, In₂O₃ and Mg(OH)₂ were compared with our nearest ones. On the scale that we had fixed beforehand, from the highest peaks of ZnO and MgO, r²SCAN's with a whole hole were 1.0 eV off on average, or 30% of the peaks' spacing, which misses our bar of 15%. That matched different peaks of MgO, so after seeing the spectra we set the scale here on ZnO alone. On it the miss is 0.5 eV (15%) with a whole hole in either functional, which is no fresh test. Half a hole does as well on the oxides, but gives no separate first peak in the hydroxide. The heights weren't checked, and we found no measured spectrum of a film like these or of a defect.", "series": "O K edges: oxygen vacancies in amorphous InGaZnO₄ of low density (4.75 g/cm³)", "cell": {"name": "cell 6, site 84", "atoms_with_no_defect": "In24 Ga24 Zn24 O96", "side_Å": 13.84, "film's_density_g/cm³": 4.75}, "charge": "0", "metals_about_the_vacant_site_in_the_perfect_film": "InGa2Zn", "atoms_within_4_Å_of_the_defect_or_described_below,_by_their_numbers_in_this_cell,_xyz_in_Å": "the vacant site: 0.00 0.00 0.00; Ga 35: -0.91 -0.98 0.89; In 14: 1.28 1.27 1.16; Ga 28: 1.57 -0.74 -1.30; O 158: 0.58 0.27 -2.37; Zn 61: -1.91 1.60 0.15; O 115: 2.63 -0.01 0.13; O 81: -0.64 2.05 1.67; O 159: -2.55 0.16 1.31; O 142: 1.33 2.47 -0.72; O 166: 0.88 -2.50 -1.16; Ga 26: 0.20 2.01 -2.14; O 140: -1.81 -2.39 0.03; O 103: -0.62 -1.86 2.54; O 83: -1.51 2.49 -1.54; O 100: 1.72 0.07 2.95; Zn 58: -0.31 -3.65 -0.20; Ga 25: 0.37 -0.91 3.75; In 8: -1.89 1.21 3.22", "about_this_form": ["In r²SCAN this form's highest filled level lies 0.3 to 0.7 eV under the conduction edge. "], "O": "atom 158", "is": "the most changed O within 4 Å", "neighbours_(and_how_many_O_each_metal_has)": "Ga at 1.77 Å (4 O), Ga at 1.79 Å (4 O)", "from_the_defect_Å": 2.46, "in_the_perfect_film": "Ga at 1.85 Å (5 O), Ga at 1.85 Å (4 O), Zn at 2.08 Å (4 O)", "moved_from_there_Å": 0.69, "initial-state_shift_in_r²SCAN_eV": -1.08, "of_which_the_change_from_the_perfect_film_eV": -0.41, "absorption_in_the_perfect_film": {"cross-section_in_Mb_at_every_0.5_eV_from_528_eV": {"r²SCAN, whole hole": "0.00 0.00 0.00 0.00 0.00 0.02 0.05 0.10 0.16 0.31 0.52 0.78 1.05 1.25 1.22 1.00 0.79 0.71 0.69 0.69 0.68 0.69 0.71 0.67 0.58 0.51 0.45 0.37 0.33 0.31 0.28 0.29 0.33 0.40 0.49 0.52 0.50 0.45 0.40 0.40 0.43", "r²SCAN, half a hole": "0.00 0.00 0.00 0.00 0.02 0.04 0.06 0.09 0.16 0.25 0.35 0.49 0.71 1.05 1.35 1.32 1.05 0.86 0.81 0.84 0.86 0.87 0.92 0.92 0.80 0.70 0.63 0.53 0.45 0.38 0.34 0.34 0.37 0.45 0.54 0.59 0.57 0.52 0.48 0.50 0.52", "LAK, whole hole": "0.00 0.00 0.00 0.00 0.00 0.02 0.06 0.10 0.18 0.33 0.54 0.82 1.08 1.26 1.18 0.94 0.78 0.69 0.64 0.61 0.61 0.66 0.68 0.62 0.55 0.51 0.45 0.38 0.34 0.31 0.27 0.28 0.32 0.38 0.45 0.48 0.48 0.44 0.41 0.42 0.45"}, "peaks_in_eV_(and_Mb)": {"r²SCAN, whole hole": "534.7 (1.27), 545.5 (0.52)", "r²SCAN, half a hole": "535.2 (1.38), 539.2 (0.94), 545.6 (0.59)", "LAK, whole hole": "534.6 (1.27), 538.8 (0.68), 545.7 (0.49)"}, "edge_eV": {"r²SCAN, whole hole": 532.33, "r²SCAN, half a hole": 532.5, "LAK, whole hole": 532.26}, "mean_energy_eV": {"r²SCAN, whole hole": 538.74, "r²SCAN, half a hole": 539.16, "LAK, whole hole": 538.69}}, "absorption_with_the_defect": {"cross-section_in_Mb_at_every_0.5_eV_from_528_eV": {"r²SCAN, whole hole": "0.00 0.00 0.00 0.00 0.02 0.08 0.19 0.35 0.47 0.57 0.58 0.59 0.74 0.88 0.88 0.83 0.73 0.64 0.64 0.65 0.58 0.63 0.78 0.75 0.57 0.45 0.39 0.40 0.42 0.41 0.40 0.42 0.38 0.37 0.39 0.38 0.34 0.33 0.34 0.35 0.35", "r²SCAN, half a hole": "0.00 0.00 0.00 0.02 0.05 0.10 0.19 0.29 0.41 0.53 0.55 0.58 0.70 0.78 0.91 0.96 0.85 0.75 0.77 0.73 0.68 0.80 0.99 0.98 0.83 0.62 0.52 0.50 0.50 0.50 0.53 0.49 0.46 0.49 0.47 0.42 0.39 0.38 0.39 0.38 0.37", "LAK, whole hole": "0.00 0.00 0.00 0.01 0.03 0.09 0.20 0.33 0.45 0.57 0.61 0.62 0.74 0.86 0.89 0.85 0.72 0.62 0.58 0.57 0.55 0.63 0.76 0.69 0.52 0.42 0.38 0.40 0.41 0.40 0.41 0.40 0.36 0.37 0.38 0.35 0.32 0.32 0.34 0.35 0.34"}, "peaks_in_eV_(and_Mb)": {"r²SCAN, whole hole": "534.7 (0.89), 537.3 (0.66), 539.2 (0.80), 543.4 (0.42), 545.1 (0.40)", "r²SCAN, half a hole": "535.4 (0.97), 539.2 (1.01), 543.0 (0.53)", "LAK, whole hole": "534.9 (0.89), 539.1 (0.76), 541.9 (0.42), 544.9 (0.38)"}, "edge_eV": {"r²SCAN, whole hole": 531.18, "r²SCAN, half a hole": 531.3, "LAK, whole hole": 531.18}, "mean_energy_eV": {"r²SCAN, whole hole": 538.49, "r²SCAN, half a hole": 538.81, "LAK, whole hole": 538.42}}, "change_from_the_perfect_film_eV": {"edge": {"r²SCAN, whole hole": -1.14, "r²SCAN, half a hole": -1.2, "LAK, whole hole": -1.08}, "mean energy": {"r²SCAN, whole hole": -0.25, "r²SCAN, half a hole": -0.34, "LAK, whole hole": -0.27}}, "run_times": ["r²SCAN ground state, with core levels and field gradients, in VASP, 2 runs (167 to 168 atoms): 737 to 1,453 s each on 16 vCPUs (Intel Xeon).", "r²SCAN single point with a core hole, and its absorption at that density, in VASP, 2 runs (167 to 168 atoms): 2,674 to 3,948 s each on 16 vCPUs (AMD EPYC, Intel Xeon).", "r²SCAN single point with half a core hole, and its absorption at that density, in VASP, 2 runs (167 to 168 atoms): 2,200 to 2,988 s each on 16 vCPUs (Intel Xeon).", "LAK single point with a core hole, and its absorption at that density, in VASP, 2 runs (167 to 168 atoms): 2,409 to 2,954 s each on 16 vCPUs (AMD EPYC, Intel Xeon).", "LAK ground state, with core levels and field gradients, in VASP, 2 runs (167 to 168 atoms): 980 to 1,209 s each on 16 vCPUs (AMD EPYC)."]}